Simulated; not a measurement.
{"formula": "Fe5Al8", "space_group": "I-43m", "property": "vacancy", "of": {"defect": "Al vacancy", "site": ["Al", "24g", 0.1893, 0.1893, 0.4621], "charge": 0}, "method": {"name": "r²SCAN supercell, relaxed in a fixed cell", "program": "dft", "known_error": "In 25 pure metals the vacancy's energy was 0.3 eV from the measured one on average and up to 1.1 eV off; no alloy or metallic compound was checked, and of magnetic compounds only two oxides, whose O vacancies were 0.3 and 0.9 eV too high."}, "notes": ["It is in an antiferromagnetic supercell of 104 atoms that repeats every 12.5 Å.", "In the compound the chemical potential of Al is at most its element's, and wherever it is lower, the vacancy costs less by as much.", "An element's sites are numbered in the order in which the structure lists them.", "The remaining notes are on the crystal's structure and ground state.", "r²SCAN puts the magnetic metals Cr, Fe and Co too low in energy beside many of their compounds, so one that has been made can seem unstable, most of all where that element is among its competing phases.", "r²SCAN can give a metal moments that are too large, or that the real one lacks, and can choose the wrong order."], "structure": {"cell": {"a": 8.81}, "sites": [["Fe", "8c", 0.1688, 0.1688, 0.1688], ["Fe", "12e", 0.3593, 0, 0], ["Al", "8c", 0.3944, 0.3944, 0.3944], ["Al", "24g", 0.1893, 0.1893, 0.4621]], "relaxed_in": "r²SCAN", "starting_structure": "a calculated one from the Materials Project"}, "values": {"formation_energy_with_its_atom_put_in_its_element_eV": 0.31, "the_same_with_no_atom_moved_eV": 1.75, "element_as": "fcc Al (space group Fm-3m)", "change_of_net_moment_muB": 0.0}, "ground_state": {"method": "r²SCAN", "program": "dft", "energy_above_hull_meV_per_atom": 44, "magnetic_order": "antiferromagnetic"}, "notes_on_the_results": {"notes": ["Of the sites that DFT relaxed, the cheapest is Al2.", "Relaxing moves the nearest atoms: 6 Fe by up to 0.12 Å outwards; 5 Al by 0.37 to 0.52 Å inwards. The distances that shorten by 0.4 Å or more, to under 3.6 Å, are 3 Al–Al from 3.40 to 2.80 Å, 2 Al–Al from 3.95 to 3.20 Å, 1 Al–Al from 4.34 to 3.59 Å and 2 Al–Al from 4.14 to 3.59 Å.", "A learned potential (PET-OMat) gave DFT its first guesses, and found no other low minimum by pushing the atoms around this vacancy. From the undistorted crystal, DFT reached the same energy. Also relaxed: Al1, 0.36 eV higher (its largest move is Al's 0.49 Å and its shortest new contact is Al–Al at 2.75 Å). That comparison is only on the relaxation's coarser k-points."]}, "run_times": {"this_property": ["The learned potential PET-OMat, relaxations of a supercell with a vacancy (103 atoms, 2 defect positions): 92 s on 16 vCPUs (AMD EPYC).", "r²SCAN relaxation in a fixed cell, 5 runs (16 k-points, spin-polarised): from 1.8 min (103 atoms, 5 steps) to 5.8 min (104 atoms, 5 steps) on 16 vCPUs, summing to 16 min.", "r²SCAN single point, 4 runs (spin-polarised): from 21 s (52 atoms, 32 k-points) to 2.1 min (103 atoms, 16 k-points) on 16 vCPUs (AMD EPYC), summing to 4.9 min.", "r²SCAN single point (103 atoms, 5×5×5 k-mesh, spin-polarised): 6.2 min on 32 vCPUs (AMD EPYC).", "Together these used 9.4 vCPU-hours.", "Its runs, timed or not, include those on the perfect crystal, but not any shared ones behind its element's energy."]}}